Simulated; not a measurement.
{"formula": "Rb2KCaCl5", "space_group": "Immm", "property": "band gap", "method": {"name": "HSE06, without phonons or spin–orbit coupling, but for the values that name the coupling", "program": "dft"}, "notes": ["Coordinates of k are in the reciprocal axes of the conventional cell."], "values": {"band_gap_eV": 5.73, "gap_type": "indirect, but nearly direct", "valence_top_at": "zone-boundary point k = (0, 0, 1)", "conduction_bottom_at": "Γ", "least_direct_gap_eV": 5.75, "least_direct_gap_at": "Γ", "band_gap_with_spin_orbit_eV": 5.72}, "structure": {"cell": {"a": 5.168, "b": 7.435, "c": 15.597}, "sites": [["Rb", "4i", 0, 0, 0.2933], ["K", "2b", 0, 0.5, 0.5], ["Ca", "2d", 0.5, 0, 0.5], ["Cl", "2c", 0.5, 0.5, 0], ["Cl", "8l", 0, 0.2469, 0.1251]], "relaxed_in": "r²SCAN+rVV10", "starting_structure": "a calculated one from the Alexandria database"}, "ground_state": {"method": "r²SCAN+rVV10", "program": "dft", "energy_above_hull_meV_per_atom": 74, "band_gap_eV": 4.95, "magnetic_order": "none"}, "notes_on_the_results": {"notes": ["The gap with spin–orbit coupling is HSE06's, less the 0.01 eV that the coupling takes from the gap in r²SCAN on this structure."], "on_the_method": {"known_error": "In our tests on ten ionic halides to which it gave 4 to 6 eV, HSE06 was 1.1 to 2.6 eV narrower than the measured band gap."}}, "run_times": {"this_property": ["HSE06 single point with band energies (9 atoms, 16 k-points, bands at 3 k-points): 10 s on 16 vCPUs (Intel Xeon).", "r²SCAN single point, 2 runs (9 atoms): 13 s (45 k-points) and 19 s (135 k-points) on 4 vCPUs (Intel Xeon).", "r²SCAN single point with band energies, 2 runs (9 atoms, 45 k-points): 10 s (bands at 8 k-points) and 35 s (bands at 61 k-points) on 4 vCPUs (Intel Xeon).", "r²SCAN+SOC single point with band energies (9 atoms, 45 k-points, with a search for the band edges over many further k-points): 13 s on 16 vCPUs (Intel Xeon).", "Together these used 11 vCPU-minutes.", "Of these, the runs added for a study of the band edges with spin–orbit coupling (methods run: r²SCAN, r²SCAN+SOC) used 8.6 vCPU-minutes.", "A calculation may also rest on runs that weren't added for it."]}}